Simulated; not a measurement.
{"formula": "Mg2MnTe3", "space_group": "Cc", "property": "refractive index and optical absorption", "method": {"name": "r²SCAN+rVV10 by independent particles, moved to HSE06's gap, without excitons, local fields, phonons or spin–orbit coupling", "program": "dft", "known_error": "We have no test on magnets, and in our tests on 54 other crystals with direct gaps over 1.2 eV, it missed the refractive index measured below the gap by 3% on average."}, "notes": ["In a magnet one shift for all transitions is crude, and those within an ion's own shell, which colour many such crystals, are missing. If p, d or f levels of Te form a band edge, spin–orbit coupling mixes them, which can brighten a weak or forbidden transition, though not one that parity forbids.", "Spin–orbit coupling, which is left out, narrows the band gap by an estimated 0.19 eV, and may move the onsets by as much.", "The onsets share the error of HSE06's gap. In our tests on eight chalcogenides of divalent manganese, HSE06 missed the measured gap by 0.3 eV on average, and was about 1 eV too narrow in the one oxide.", "The remaining notes are on the crystal's structure and ground state.", "Without a U, the gap in r²SCAN+rVV10 of a compound with moments on an open d shell can be several times too narrow.", "With spin–orbit coupling a gap in r²SCAN+rVV10 is usually too narrow, so it needn't be nearer the real one than the gap without.", "r²SCAN+rVV10 can choose the wrong magnetic order, or give one to a crystal that really has none."], "caution": "The crystal's structure or ground state is in some doubt; see the notes after the results.", "values": {"refractive_index_at_long_wavelengths": 2.31, "electronic_permittivity": 5.34, "refractive_index_at_589_nm": 2.45, "refractive_index_at_589_nm_by_polarisation": {"nearly perpendicular to the bc plane": 2.45, "nearly perpendicular to the ac plane": 2.45, "along c": 2.47}, "birefringence_at_long_wavelengths": 0.013, "birefringence_at_589_nm": 0.022, "abbe_number": 12, "onset_of_direct_absorption_at_1_per_μm_eV": 3.41, "onset_above_band_gap_eV": 0.18, "onset_of_direct_absorption_at_10_per_μm_eV": 3.57, "direct_absorption_at_589_nm_per_μm": 0, "efficiency_of_an_ideal_solar_cell_0.5_μm_thick_by_direct_absorption_percent": 1.7}, "structure": {"cell": {"a": 7.832, "b": 13.558, "c": 7.817, "beta": 109.44}, "sites": [["Mg", "4a", 0, 0.0835, 0], ["Mg", "4a", -0.0004, 0.2514, 0.4998], ["Mn", "4a", 0.4997, 0.0822, 0.5], ["Te", "4a", 0.1217, 0.4197, 0.3702], ["Te", "4a", 0.1229, 0.2532, 0.8773], ["Te", "4a", 0.13, 0.0839, 0.3776]], "relaxed_in": "r²SCAN+rVV10", "starting_structure": "a calculated one from the Alexandria database"}, "ground_state": {"method": "r²SCAN+rVV10", "program": "dft", "energy_above_hull_meV_per_atom": 16, "magnetic_order": "antiferromagnetic"}, "notes_on_the_results": {"notes": ["Every transition is moved up by 0.66 eV, which makes the least direct gap 3.31 eV, as in HSE06. The band gap in HSE06 is 3.23 eV, and without phonons nothing is absorbed between the two.", "The transition across r²SCAN+rVV10's least direct gap is weak: its Kane energy 2|p|²/m is 0.06 eV, as a mean over polarisations. The first transition at that point whose mean Kane energy is 1 eV or more lies 1.36 eV higher.", "The polarisations' onsets lie close together: their spread, from where one reaches 1 per μm to where all do, is 0.03 eV.", "Up to 10 eV, the mean ε₂, smoothed, has peaks of 7.6 at 4.8 eV and 12 at 6.1 eV.", "The remaining notes are on the crystal's structure and ground state.", "The ground state's band edges weren't searched for again with spin–orbit coupling, so its gap with that may be too wide."]}, "run_times": {"this_property": ["HSE06 single point with band energies (24 atoms, 12 k-points, bands at 9 k-points, spin-polarised): 4.3 min on 32 vCPUs (AMD EPYC).", "r²SCAN+rVV10 single point with independent-particle optics, 2 runs (24 atoms, 60 k-points, spin-polarised): 3.5 min (1 k-point for the optics, 75 empty bands) and 96 min (155 empty bands) on 16 vCPUs (AMD EPYC).", "Together these used 29 vCPU-hours."]}}